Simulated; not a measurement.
{"formula": "CrTi4Te8", "space_group": "C2/m", "property": "band gap", "method": {"name": "HSE06, without phonons or spin–orbit coupling", "program": "dft", "known_error": "In our tests HSE06 left no gap in two magnets that are measured to have one of about 1 eV or more."}, "notes": ["The calculation keeps the crystal's symmetry, so it could miss a gap that needs orbitals or charges to order, or atoms to pair.", "The remaining notes are on the crystal's structure and ground state.", "r²SCAN+rVV10 can give a metal moments that are too large, or that the real one lacks, and can choose the wrong order."], "caution": "The crystal's structure or ground state is in some doubt; see the notes after the results.", "values": {"band_gap_eV": 0.0}, "structure": {"cell": {"a": 12.963, "b": 7.796, "c": 9.203, "beta": 133.52}, "sites": [["Cr", "2a", 0, 0, 0], ["Ti", "4h", 0, 0.2816, 0.5], ["Ti", "4i", 0.2589, 0, 0.0111], ["Te", "4i", 0.0318, 0, 0.3338], ["Te", "4i", 0.449, 0, 0.6748], ["Te", "8j", 0.2077, 0.25, 0.1735]], "relaxed_in": "r²SCAN+rVV10", "starting_structure": "a calculated one from the Materials Project"}, "ground_state": {"method": "r²SCAN+rVV10", "program": "dft", "energy_above_hull_meV_per_atom": 4, "band_gap_eV": 0.0, "band_gap_with_spin_orbit_eV": 0.0, "magnetic_order": "ferromagnetic", "kind_of_order_is_decided_in_this_method": false}, "notes_on_the_results": {"notes": ["Neither spin has a gap at the Fermi level in HSE06.", "The remaining notes are on the crystal's structure and ground state.", "The magnetic order is undecided, since the lowest states are too close to rank with confidence."]}, "run_times": {"this_property": ["HSE06 single point with band energies (13 atoms, 45 k-points, bands at 15 k-points, spin-polarised): 1.9 min on 16 vCPUs (AMD EPYC).", "HSE06 single point with band energies (13 atoms, 45 k-points, bands at 15 k-points, spin-polarised): 1.9 min on 32 vCPUs (AMD EPYC).", "PBEsol+U single point, 6 runs (13 atoms, 2×2×2 k-mesh, spin-polarised): 12 to 47 s each on 4 vCPUs (AMD EPYC), summing to 2.7 min.", "PBEsol+U search for the lowest filling of the orbitals (13 atoms, 2×2×2 k-mesh, spin-polarised, light settings): 8.3 min on 4 vCPUs (AMD EPYC).", "Together these used 2.2 vCPU-hours."]}}